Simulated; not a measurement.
{"defect": "a vacancy of O", "passivant": "S", "place": "0.1 Å into the In₀.₅Ga₀.₅As from interface 1, the upper cation-terminated (001) face of In₀.₅Ga₀.₅As under Al₂O₃", "stack": "Al₂O₃ on cation-terminated In₀.₅Ga₀.₅As(001)", "series": ["the passivants of one O vacancy (at O106, a vacancy of O) in a stack of Al₂O₃ on cation-terminated In₀.₅Ga₀.₅As(001), by the passivant"], "model": "The clean cell has 262 atoms and is 11.8 × 11.7 Å in the plane. It repeats 19 Å of In₀.₅Ga₀.₅As and 13 Å of amorphous Al₂O₃, with no vacuum. The cell is a periodic stack of 19 Å of In₀.₅Ga₀.₅As(001), at its own r²SCAN lattice in the plane, and 13 Å of amorphous Al₂O₃, of about 3.2 g/cm³. The alloy is ordered, with In and Ga in alternate planes that are normal to the interface. The channel's two faces have 19 In–O, 14 Ga–O and 2 Ga–H bonds. The film has just enough oxygen to close every shell. The learned potentials NEP89 and PET-MAD melted the film and cooled it over about 140 ps, with restraints that kept the faces' chosen bonds, the layers and a small dipole, and kept it from crystallising. It was chosen from several such quenches for a clean gap and a weak field in the channel, in r²SCAN. r²SCAN made and undid 12 defects in it, to let it settle, and relaxed its atoms and its period. A real interface has many local structures, and this is only one model. The disorder of so small a cell leaves a built-in field of about 0.5 V/nm in the film, in HSE06, which shifts its levels with depth.", "method": "Plane-wave PAW DFT in our DFT code, with waves that fade out about a cutoff of 510 eV and end at 561, the one k-point (¼, ¼, ¼) and 0.01 eV of Gaussian smearing. The meta-GGA r²SCAN and the screened hybrid HSE06 each relaxed all the atoms, at a fixed lattice. The learned potential PET-MAD, which knows no charge, relaxed 52 starts of the bare defect and 63 with the passivant, and proposed their forms. Rough neutral single points, and then the relaxed states' orbitals, suggested which charges could be stable with the Fermi level between about -1.6 and 2.5 eV on HSE06's scale below. No charge past ±4 was tried, nor past ±2 in a cell that differs from the clean one only by an O atom or an added H. r²SCAN relaxed the likeliest forms, and any that were built by rule, with the charge +2, +1, 0, −1 or −2 when bare and 0 with the passivant. In each charge that the bare defect or the passivated one held, it also relaxed any new form among the lowest two that another learned potential found from those forms and 32 or more distortions. For the bare and the passivated defect that search had two rounds, whose starts and forms are counted together, repeats included. The second had more and other distortions, and handed up to twice as many forms to r²SCAN. HSE06 relaxed the lowest of them, and further starts. Each charge's lowest state was then solved again with a free spin and a search for lower electronic states. A charge counts only if it stays at the defect, and its periodic images are removed by this study's own solution of Komsa and Pasquarello's model for layered dielectrics. The single points are only of the charges that HSE06 holds. So small a cell can't show a shallow level. A layer's band edges are calculated apart, in the same functional on a k-mesh, and lined up by the potential at its inner atoms. They are the bulk material's, and lack a thin layer's confinement, though a monolayer's are those of the lone sheet. A crystal's have r²SCAN's shift from spin–orbit coupling, which nothing else has, and a glass's lie in the tails of its bands. No energy has vibrations or temperature.", "known_errors": "Against 10 measured activation energies of H₂'s reaction with dangling bonds and of the H's loss, with zero-point terms, HSE06 was 0.35 eV off on average (16% of their size). That missed our marks, but beat predicting no change between like cases. The others' mean misses were: HISS 0.36 eV (17%), r²SCAN 0.39 eV (18%). At the Si and Ge of a channel, its barriers counted from H₂ in the gas were on average 0.33 eV too low (21%), and its energies to free an H atom 0.48 eV too high (18%). Some of the measured barriers count from H₂ dissolved in the oxide, which could move that first error by 0.1 eV (6%) either way. Those are all in Si, SiGe, SiC or SiO₂, and no other material's, passivant's or step's energy was checked. r²SCAN's anharmonic X–H stretches were on average 2.6% from 12 measured ones, some of them on free surfaces. That failed our check, as it did no better between like cases than predicting no change. Against 10 measured levels of dangling bonds at Si and SiC under SiO₂, HSE06 was 0.58 eV off on average (28% of the gap). That failed our check, as it did no better between like cases than predicting no change. On Si its +1/0 levels were on average 0.31 eV too low (28%), and its 0/−1 levels 0.13 eV too high (12%). On SiC those of a C adatom over a second-layer C, which may not be the measured centre, were 2.01 eV too high (62%). Against 46 measured levels of main-group defects in bulk crystals, placed in the middle of such stacks' channels, HSE06 gave a value for 43, and was 0.13 eV off on average (7% of the gap). That missed our marks, but beat predicting no change between like cases. Against 24 measured levels of transition metals placed likewise, HSE06 was 0.18 eV off on average (13% of the gap). That passed our check. Against 9 measured levels in insulators, which are less surely assigned, HSE06 gave a value for 7, and was 0.54 eV off on average (8% of the insulator's calculated gap), mostly too low. That missed our marks, but beat predicting no change between like cases. Against 36 measured valence offsets at insulators, HSE06 was 0.73 eV off on average (36% of their size), mostly too low. That missed our marks, but beat predicting no change between like cases. HSE06's isotropic hyperfine couplings were a median of 22% from 9 measured ones. That missed our marks, but beat predicting no change between like cases. This stack's HSE06 barrier for holes from In₀.₅Ga₀.₅As into amorphous Al₂O₃, as a mean over its interfaces, is 0.50 eV (19%) under one laboratory's measurement. This stack's HSE06 barrier for electrons from the valence edge of In₀.₅Ga₀.₅As into amorphous Al₂O₃, as a mean over its interfaces, is 0.08 eV (2%) under the median of 2 laboratories' measurements. A 4×4 k-mesh moved r²SCAN's formation energies of seven defects by up to 0.03 eV (about 1%) in a stack on Si that is 12 Å wide, and a Si vacancy's by 0.18 eV (about 5%) in one of 11 Å. The search for forms had one round unless the method says two, and it can miss a lower one, above all in a glass. After one round, a harder search put some charge over 0.1 eV lower in r²SCAN in 18 of 70 random defects, by 0.55 eV on average (19% of those formation energies) and up to 1.3. After two, a third round did so in 8 of 50 others, by 0.47 eV on average (23% of those formation energies) and up to 1.0. A state with fewer than two unpaired electrons had our DFT code's light search for lower electronic states, and its standard one lowered none of 180 such states. In 139 defects, VASP's r²SCAN levels on the same structures differed by 0.02 eV on average (0.8% of the first layer's HSE06 gap). In 73 cases drawn at random, a wider search from another seed found a passivated form over 0.1 eV lower in r²SCAN for 21, by up to 3.44 eV (74% of its binding energy). In 69 cases, VASP's r²SCAN binding energy on the same structures differed by 0.03 eV on average (0.5%).", "notes": ["Bare: At a level outside the gap of In₀.₅Ga₀.₅As, one of the two charges would in time give its carrier to those bands. It stays at the defect here, since this thin cell's gap is wider or its own atoms hold it.", "With the passivant: In HSE06 these atoms have left their sites in the clean stack, by up to 1.6 Å: in charge 0, O116. The energies and levels of such a charge include that rearrangement.", "With the passivant: No other charge was run, as no form had an orbital at the defect that could take one in that range. This cell can't show a shallow level.", "With the passivant: The defect may have further levels in its own layer's wider gap, since a charge whose orbital lies in the bands of In₀.₅Ga₀.₅As can't be kept on it here."], "conventions": "Edges, levels and orbitals count from each functional's own valence edge of In₀.₅Ga₀.₅As, where that layer comes nearest to the bare defect. A built-in field makes that edge vary with depth, which moves any energy that changes the charge. A binding energy is what it takes to remove the passivant, and a reaction energy is negative where passivation gives energy off. A solid element has its r²SCAN structure, a dense k-mesh, and no spin unless it's Cr, Mn, Fe, Co or Ni. An energy at an edge or at mid-gap has the Fermi level there in In₀.₅Ga₀.₅As, and each defect in its lowest held charge. Atoms keep their numbers in the clean stack, added ones follow those, and z runs across the layers. Each near atom is at its periodic image nearest the defect, so a bond may cross the cell's edge. An IAO charge is an atom's charge in our DFT code's intrinsic atomic orbitals.", "band_edges_eV": {"HSE06": {"In₀.₅Ga₀.₅As": {"valence": 0.0, "conduction": 0.52}, "amorphous Al₂O₃": {"valence": -2.36, "conduction": 3.08}}, "HISS": {"In₀.₅Ga₀.₅As": {"valence": 0.0, "conduction": 0.84}, "amorphous Al₂O₃": {"valence": -2.87, "conduction": 3.64}}, "TASK": {"In₀.₅Ga₀.₅As": {"valence": 0.0, "conduction": 0.83}, "amorphous Al₂O₃": {"valence": -1.89, "conduction": 4.22}}, "r²SCAN": {"In₀.₅Ga₀.₅As": {"valence": 0.0, "conduction": 0.19}, "amorphous Al₂O₃": {"valence": -1.74, "conduction": 2.63}}, "G₀W₀ from HSE06, in the bulk crystal, on HSE06's scale, with no like correction to the defect's levels": {"known_error": "G₀W₀'s edges aren't shown to be better than the hybrids'. It has no vertex terms or vibrations, its gap of Si is 1.41 eV, or 26% over the 1.12 measured at room temperature, and a start from r²SCAN made seven crystals' gaps 6 to 15% narrower.", "In₀.₅Ga₀.₅As": {"valence": -0.53, "conduction": 0.14}}}, "binding_energy_eV": {"against a free S atom": {"with both in charge 0": {"HSE06": 3.45, "HISS": 3.58, "r²SCAN": 3.63}, "at the valence edge": {"HSE06": 3.45, "HISS": 3.58, "r²SCAN": 3.63}, "at mid-gap": {"HSE06": 3.45, "HISS": 3.58, "r²SCAN": 3.63}, "at the conduction edge": {"HSE06": 3.45, "HISS": 3.58, "r²SCAN": 3.63}}}, "effect on the gap of In₀.₅Ga₀.₅As": {"bare, it is neutral across the gap; with the passivant, it is neutral across the gap": ["HSE06", "HISS", "r²SCAN"]}, "lowest_held_charges_as_the_Fermi_level_rises_through_that_gap": {"bare": {"HSE06": ["0"], "HISS": ["0"], "TASK": ["0"], "r²SCAN": ["0"]}, "passivated": {"HSE06": ["0"], "HISS": ["0"], "r²SCAN": ["0"]}}, "charge_transition_levels_eV": {"bare": {"+2/+1, which are never the lowest together in HSE06": {"HISS": 0.02, "TASK": -0.48}, "+2/0": {"HSE06": -0.26, "HISS": -0.13, "TASK": -0.5, "r²SCAN": -0.49}, "+1/0, which are never the lowest together in HSE06": {"HSE06": -0.33, "HISS": -0.27, "TASK": -0.53}, "0/−1, which are never the lowest together in HSE06": {"HSE06": 2.84, "HISS": 3.2, "TASK": 3.03, "r²SCAN": 2.59}, "0/−2": {"HSE06": 2.01, "HISS": 2.33, "TASK": 2.06, "r²SCAN": 1.76}, "−1/−2, which are never the lowest together in HSE06": {"HSE06": 1.18, "HISS": 1.46, "TASK": 1.09, "r²SCAN": 0.94}}, "passivated": "No deep level was found."}, "agreement_of_the_functionals": {"spread_of_the_binding_energy_at_mid-gap": "0.18 eV, or 5% of HSE06's binding energy", "all_give_the_reaction_with_the_elements_one_sign": true, "all_give_one_effect_on_the_gap": true}, "bare_at_mid-gap_in_HSE06": [{"charge": "0", "net_spin_moment_mu_B": 0, "atoms": [{"atom": "Al177", "bonds_angstrom": {"O235": 1.756, "O149": 1.792, "O173": 1.823, "O116": 1.865}, "bond_angles_degrees": [104.0, 107.6, 108.5, 111.3, 112.4, 112.9], "iao_charge": 1.32, "iao_charge_in_the_clean_stack": 1.35}, {"atom": "Ga104", "bonds_angstrom": {"O116": 1.964, "As95": 2.439, "As96": 2.629, "In103": 2.658}, "bond_angles_degrees": [90.0, 92.0, 111.1, 118.0, 119.3, 127.9], "iao_charge": 0.27, "iao_charge_in_the_clean_stack": 0.61}, {"atom": "In103", "bonds_angstrom": {"O115": 2.137, "Ga104": 2.658, "As93": 2.69, "As92": 2.722}, "bond_angles_degrees": [100.7, 101.2, 107.2, 109.8, 114.8, 121.4], "iao_charge": 0.43, "iao_charge_in_the_clean_stack": 0.8}, {"atom": "In99", "bonds_angstrom": {"O105": 2.091, "O111": 2.201, "As89": 2.592, "As96": 2.745}, "bond_angles_degrees": [87.2, 95.4, 104.3, 110.6, 112.8, 142.1], "iao_charge": 0.84, "iao_charge_in_the_clean_stack": 0.95}, {"atom": "O184", "bonds_angstrom": {"Al202": 1.703, "Al207": 1.795, "Al143": 2.068}, "bond_angles_degrees": [87.8, 124.8, 133.3], "iao_charge": -0.91, "iao_charge_in_the_clean_stack": -0.9}, {"atom": "Al130", "bonds_angstrom": {"O139": 1.743, "O176": 1.768, "O229": 1.789, "O182": 1.877}, "bond_angles_degrees": [95.2, 100.2, 101.7, 108.5, 125.0, 129.0], "iao_charge": 1.39, "iao_charge_in_the_clean_stack": 1.35}, {"atom": "O167", "bonds_angstrom": {"Al241": 1.783, "Al138": 1.888, "In101": 2.315}, "bond_angles_degrees": [99.6, 111.8, 133.8], "iao_charge": -0.87}, {"atom": "O149", "bonds_angstrom": {"Al177": 1.792, "Al138": 1.839, "Al233": 1.967}, "bond_angles_degrees": [114.4, 116.5, 124.6], "iao_charge_in_the_clean_stack": -0.9}], "distances_across_the_defect_angstrom": {"Ga104–In103": 2.66, "Al177–Ga104": 3.23, "Al177–In103": 4.09}, "new_bonds_angstrom": {"In101–O167": 2.32, "In103–Ga104": 2.66, "Al143–O184": 2.07, "O149–Al177": 1.79, "O209–Al233": 2.03}, "broken_bonds_angstrom": {"In99–O184": 2.82, "Al130–O167": 2.78, "O149–Al241": 3.04, "O167–Al210": 2.34, "O176–Al252": 3.02}, "largest_move_of_a_host_atom_angstrom": {"within 5 Å": 1.08, "beyond": 0.94}, "included_correction_for_periodic_images_eV": -0.08}], "passivated_in_HSE06": [{"charge": "0", "net_spin_moment_mu_B": 0, "atoms": [{"atom": "S263", "bonds_angstrom": {"Al177": 2.233, "Ga104": 2.328, "In103": 2.44}, "bond_angles_degrees": [106.3, 109.2, 120.9], "iao_charge": -0.36}, {"atom": "As96", "bonds_angstrom": {"Ga104": 2.448, "Ga88": 2.479, "In83": 2.593}, "bond_angles_degrees": [89.9, 103.3, 104.8], "iao_charge": -0.21}, {"atom": "In99", "bonds_angstrom": {"O105": 2.127, "O111": 2.274, "O184": 2.279, "O137": 2.285, "As89": 2.66}, "iao_charge": 1.01, "iao_charge_in_the_clean_stack": 0.95}, {"atom": "O109", "bonds_angstrom": {"Al188": 1.856, "Al143": 1.939, "In97": 2.178}, "bond_angles_degrees": [104.0, 123.2, 130.7], "iao_charge": -0.85, "iao_charge_in_the_clean_stack": -0.86}, {"atom": "Al246", "bonds_angstrom": {"O116": 1.729, "O162": 1.76, "O209": 1.806, "O256": 1.841}, "bond_angles_degrees": [92.7, 100.5, 102.0, 113.1, 123.2, 126.6], "iao_charge": 1.3, "iao_charge_in_the_clean_stack": 1.3}, {"atom": "O116", "bonds_angstrom": {"Al246": 1.729, "Ga104": 1.86, "In97": 2.49}, "bond_angles_degrees": [103.9, 119.3, 132.2], "iao_charge": -0.85, "iao_charge_in_the_clean_stack": -0.85}, {"atom": "Al177", "bonds_angstrom": {"O235": 1.723, "O173": 1.759, "O209": 1.795, "S263": 2.233}, "bond_angles_degrees": [88.8, 93.2, 98.1, 118.3, 122.3, 127.9], "iao_charge": 1.2, "iao_charge_in_the_clean_stack": 1.35}, {"atom": "Al130", "bonds_angstrom": {"O139": 1.746, "O229": 1.778, "O167": 1.791, "O182": 1.845}, "bond_angles_degrees": [88.2, 90.9, 101.8, 110.2, 120.6, 137.6], "iao_charge": 1.4, "iao_charge_in_the_clean_stack": 1.35}], "new_bonds_angstrom": {"In97–O116": 2.49, "In99–O137": 2.28, "In103–S263": 2.44, "Ga104–S263": 2.33, "O109–Al143": 1.94, "Al177–O209": 1.8, "Al177–S263": 2.23}, "broken_bonds_angstrom": {"As96–In99": 3.15, "O109–Al246": 2.55, "O116–Al177": 3.8, "Al130–O176": 2.76, "Al188–O203": 2.72, "Al207–O209": 3.21}, "largest_move_of_a_host_atom_angstrom": {"within 5 Å": 1.58, "beyond": 0.8}, "included_correction_for_periodic_images_eV": -0.02, "near_atoms_angstrom": {"S263": [0.0, 0.0, 0.0], "Al177": [-0.95, 1.32, 1.53], "Ga104": [1.25, 1.4, -1.38], "In103": [-1.69, -1.49, -0.93], "O209": [0.62, 1.76, 2.27], "O173": [-1.16, 0.11, 2.8], "O115": [-2.28, -2.01, 1.04], "O116": [2.07, 2.69, -0.32], "As96": [2.61, -0.49, -2.15], "O235": [-2.27, 2.35, 1.16], "Al246": [2.0, 2.54, 1.4], "As95": [-0.51, 2.83, -2.29], "Al170": [-2.07, -1.39, 2.71], "Al174": [0.34, 0.56, 3.78], "O162": [3.28, 1.38, 1.72], "As93": [-3.33, -2.2], "Ga88": [1.06, -1.75, -3.61], "O184": [4.02, -1.09, 1.93], "O229": [-1.11, -2.53, 3.69], "O256": [1.74, 4.15, 2.25], "In99": [4.79, -1.6, -0.16], "O105": [5.12, 0.5, -0.26], "O137": [-5.03, -1.75, 0.87], "Al143": [5.04, 1.69, 1.12], "Al130": [-0.9, -4.26, 3.33], "In83": [3.89, 1.1, -3.75], "O182": [0.76, -4.92, 2.84], "O109": [4.36, 3.49, 1.33], "O111": [4.54, -3.46, 1.12], "In97": [4.03, 4.17, -0.71], "O167": [-1.64, -5.5, 2.27], "Al188": [3.66, 4.36, 2.82], "As89": [5.6, -3.14, -2.17], "O139": [-1.25, -5.22, 4.75]}}], "higher_forms_with_the_passivant": {"charge 0": {"r²SCAN": [{"net_spin_moment_mu_B": 0, "new_bonds_angstrom": {"In97–O116": 2.38, "In103–S263": 2.43, "Ga104–S263": 2.25, "O149–Al177": 1.86, "Al177–O209": 1.97, "Al177–S263": 2.56, "O209–Al233": 2.09}, "broken_bonds_angstrom": {"O116–Al177": 3.91, "O149–Al241": 2.82, "Al207–O209": 2.8}}, {"eV_higher": 0.8, "net_spin_moment_mu_B": 0, "new_bonds_angstrom": {"In103–S263": 2.42, "Ga104–S263": 2.25, "Al177–O209": 2.03, "Al177–S263": 2.31}}, {"eV_higher": 0.87, "net_spin_moment_mu_B": 0, "new_bonds_angstrom": {"In103–S263": 2.42, "Ga104–S263": 2.2, "Al143–O184": 1.99, "O149–Al177": 1.81, "O209–Al233": 2.08}, "broken_bonds_angstrom": {"In99–O184": 2.89, "O149–Al241": 2.82, "O176–Al252": 2.54}}]}}, "run_times": ["r²SCAN relaxation in our DFT code, 25 runs (261 to 262 atoms): 176 to 4,405 s each on 16 vCPUs (AMD EPYC, Intel Xeon, Intel Xeon 6975P-C, Intel Xeon Platinum 8259CL).", "search of the defect's forms with the learned potential PET-MAD, 4 runs (261 to 262 atoms): 262 to 593 s each on 16 vCPUs (AMD EPYC, Intel Xeon).", "r²SCAN single point with a search for lower states in our DFT code, 5 runs (261 to 262 atoms): 114 to 734 s each on 32 vCPUs (AMD EPYC, Intel Xeon).", "r²SCAN rough single points on the proposed forms in our DFT code, 8 runs (261 to 262 atoms): 182 to 366 s each on 16 vCPUs (AMD EPYC 9755, Intel Xeon 6975P-C).", "relaxations with a learned potential, and not DFT, 10 runs (261 to 262 atoms): 5 to 18 s each on one shared H100.", "HSE06 relaxation in our DFT code, 8 runs (261 to 262 atoms): 321 to 1,384 s each on 32 vCPUs (AMD EPYC, AMD EPYC 9755).", "HSE06 single point with a search for lower states in our DFT code (262 atoms): 55 s on one H200.", "HSE06 single point with a search for lower states in our DFT code, 6 runs (261 to 262 atoms): 54 to 107 s each on one H100.", "HISS single point with a search for lower states in our DFT code, 7 runs (261 to 262 atoms): 68 to 122 s each on one H100.", "TASK single point with a search for lower states in our DFT code, 6 runs (261 to 262 atoms): 143 to 269 s each on 32 vCPUs (AMD EPYC, Intel Xeon).", "r²SCAN relaxation in our DFT code, 10 runs (262 atoms): 15 to 23 s each on one H100.", "r²SCAN single point with a search for lower states in our DFT code (262 atoms): 15 s on one H100.", "HSE06 relaxation in our DFT code (262 atoms): 22 s on one H100."]}